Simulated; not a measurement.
{"formula": "CeFeCl6", "space_group": "C2/m", "property": "orbital make-up of the electronic states", "method": {"name": "r²SCAN+U+rVV10 (U = 2.5 eV on Fe), with Löwdin's projections of the states", "program": "our DFT code", "known_error": "In our tests on eleven compounds of Cr to Ni, VASP's U, which acts on other orbitals than our DFT code's, gave the d states 1 to 9 points more of the valence edge, in one made the lowest empty state another band's, and moved the d states' centre up by up to 0.4 eV and the anion's p down by up to 0.6 in the five where those were compared, while another choice of orbitals often changes a share by 10 to 60% of itself."}, "notes": ["Our DFT code projects the states on free atoms' orbitals, made orthogonal by Löwdin's method, and our own script averages over energy, so counts and shares are approximate.", "A shell's centre is the mean energy of the middle 80% of its filled states, over all its element's atoms, and its marks are the means around their 10% and 90% points. Its count includes its share of the bonds, so a formally empty shell has one too.", "Energies are from the valence-band top, and states are counted down to −12 eV, or −17 for Ce 5d and Cl 3p. A shell may have gaps between its marks, so its centre is a mean and needn't be a level. Weight in a distant band can pull a mark far out, and the centre too.", "The U lowers the filled states of the shell that it acts on and raises the empty ones, so these figures depend on its size.", "The shares of the highest filled and the lowest empty state are means over any states that are degenerate with them. Those within 0.3 eV can differ, since a flatter band nearby can outweigh that state.", "The rest of the states lies in shells that aren't named, such as most elements' outer s, or in no orbital, as between the atoms. Most metals' empty p shells aren't projected on, so their neighbours' counts and shares take in part of that weight.", "The d shell of Ce is wide enough to take in part of the neighbours' states, so its weight in the filled states can be too high.", "These states are calculated without spin–orbit coupling, which would split Ce 4f.", "The remaining notes are on the crystal's structure and ground state.", "In our tests on five chlorides and bromides, the gap in r²SCAN with a U was up to 1.5 eV too narrow.", "r²SCAN+U+rVV10 can choose the wrong magnetic order, or give one to a crystal that really has none."], "caution": "The crystal's structure or ground state is in some doubt; see the notes after the results.", "structure": {"cell": {"a": 6.3, "b": 10.965, "c": 6.291, "beta": 107.92}, "sites": [["Ce", "2a", 0, 0, 0], ["Fe", "2d", 0, 0.5, 0.5], ["Cl", "4i", 0.255, 0, 0.7381], ["Cl", "8j", 0.233, 0.3391, 0.7393]], "relaxed_in": "r²SCAN+U+rVV10 (U = 2.5 eV on Fe)", "starting_structure": "a calculated one from the Alexandria database"}, "values": {"filled_shells": {"Ce 5d": {"electrons_per_atom": 1.9, "centre_eV": null, "lower_mark_eV": null, "upper_mark_eV": -1.8}, "Ce 4f": {"electrons_per_atom": 1.0, "centre_eV": -1.54, "lower_mark_eV": -2.6, "upper_mark_eV": -0.6}, "Fe 3d": {"electrons_per_atom": 6.2, "centre_eV": -3.63, "lower_mark_eV": -5.2, "upper_mark_eV": -0.3}, "Cl 3p": {"electrons_per_atom": 5.4, "centre_eV": -2.16, "lower_mark_eV": -3.8, "upper_mark_eV": -1.1}}, "shares_within_0.3_eV_of_the_valence_band_top_percent": {"Fe 3d": 78, "Cl 3p": 12, "Ce 4f": 8, "Ce 5d": 1, "the rest": 1}, "shares_within_0.3_eV_of_the_conduction_band_bottom_percent": {"Ce 4f": 96, "Cl 3p": 3}, "shares_of_the_highest_filled_state_percent": {"Fe 3d": 72, "Ce 4f": 14, "Cl 3p": 13, "the rest": 1}, "shares_of_the_lowest_empty_state_percent": {"Ce 4f": 100}}, "ground_state": {"method": "r²SCAN+U+rVV10", "program": "our DFT code", "energy_above_hull_meV_per_atom": 75, "magnetic_order": "antiferromagnetic"}, "notes_on_the_results": {"notes": ["Part of Ce 5d lies far down, among the s bands, which pull its lower mark down to −14.5 eV, and can pull its centre too, which comes out at −4.71 eV, so neither is given as a value.", "The remaining notes are on the crystal's structure and ground state.", "The electrons with a U may settle in several states, and this is the lowest that a search found in this cell."]}, "run_times": {"this_property": ["Our DFT code, r²SCAN+U+rVV10 single point with density of states (16 atoms, 80 k-points, 480-point k-mesh for the density of states, spin-polarised): 2.6 min on 16 vCPUs (Intel Xeon)."]}}